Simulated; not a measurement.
{"formula": "BaAgScS3", "space_group": "Pnma", "property": "self-trapping of a carrier as a small polaron", "of": {"carrier": "hole"}, "method": {"name": "r²SCAN supercell at one k-point, searched from several distortions in PBEsol, with the carrier's self-interaction avoided by taking its energy from an orbital of the distorted, neutral cell and its forces from a run with a twentieth of it, and corrected for the cell's size", "program": "VASP 6.6.1, with our DFT code for the permittivities, and pydefect 0.10.1 for the correction", "known_error": "In 34 cases in oxides and halides, of which only three were free holes, it agreed with measurement on whether a carrier traps itself."}, "notes": ["A starting distortion around a single atom was calculated for S and Ag, and for no other element.", "Only a few of the crystal's bonds and sites were distorted, so a trap elsewhere isn't ruled out.", "The remaining notes are on the crystal's structure and ground state.", "r²SCAN puts Cu's and Ag's filled d levels too high, so such a compound's gap is typically 0.6 to 1.1 eV too narrow, and can close."], "structure": {"cell": {"a": 13.721, "b": 4.006, "c": 10.132}, "sites": [["Ag", "4c", 0.0047, 0.25, 0.0959], ["Ba", "4c", 0.2651, 0.25, 0.5464], ["Sc", "4c", 0.4837, 0.25, 0.838], ["S", "4c", 0.1073, 0.25, 0.8612], ["S", "4c", 0.136, 0.25, 0.2666], ["S", "4c", 0.4097, 0.25, 0.0684]], "relaxed_in": "r²SCAN", "starting_structure": "a calculated one from the Open Quantum Materials Database"}, "values": {"trapping_energy_eV": 0.0}, "ground_state": {"method": "r²SCAN", "program": "our DFT code", "energy_above_hull_meV_per_atom": 22, "magnetic_order": "none"}, "notes_on_the_results": {"notes": ["The supercell has 72 atoms, and its images lie 10.1 Å apart. In that cell, at one mean-value k-point, away from Γ, VASP relaxed six starting distortions with PBEsol, in which none bound the hole, and then the likeliest that hadn't stayed localised with r²SCAN. In r²SCAN, at that k-point, the undistorted cell's highest filled orbital is 58% on S and 38% on Ag, counting only what lies within spheres about the atoms.", "No self-trapped hole was found. Held on a pair of S that were 3.48 Å apart, it costs 0.7 eV more than a free one in PBEsol. From the likeliest other starting structure it spread too far to count as localised in both functionals, even when the forces that it exerts on the atoms were artificially increased. So the trapping energy is given as 0. A large polaron, wider than the cell, isn't ruled out."]}, "run_times": {"this_property": ["Our DFT code, r²SCAN single point (24 atoms, 20 k-points): 15 s on 4 vCPUs (Intel Xeon).", "Our DFT code, r²SCAN DFPT Γ-point phonons, permittivity and Born charges with their ground state (24 atoms, 48 k-points, further k-points of its own for the field's response): 4.8 min on 16 vCPUs (Intel Xeon).", "pydefect, finite-size charge corrections, 4 runs: 3 to 6 s each on 4 vCPUs (AMD EPYC), summing to 17 s."]}}